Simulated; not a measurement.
{"property": "core-level binding energies and their shifts (XPS)", "surface": "hydroxylated anatase TiO₂(001), with 4.7 terminal OH per nm²", "species": "SiMe3(NC4H8) (trimethyl(pyrrolidino)silane), after a reaction on the surface. It has become C7H18NSi (with H from the slab, with no bond to the surface). Within the slab 1 O–H bond opened.", "structure_from": "r²SCAN+rVV10 in our DFT code relaxed it, after a search with a learned potential. That search was for the whole adsorbate and met this product on the way, so other products may lie lower, and the barrier to it wasn't calculated. In that functional it lies at -1.46 eV from the clean slab and the free adsorbate.", "series": ["Core levels of the products of the adsorption of trimethylsilyl compounds, Me3SiX, on hydroxylated anatase TiO₂(001), with 4.7 terminal OH per nm², changing the group X", "Core levels of the products of the adsorption of SiMe3(NC4H8) on hydroxylated crystalline oxides, changing the oxide"], "slab": "The slab was cut from the bulk crystal, with 4 trilayers, of which the lowest 2 are held. Split water has opened every third row of its Ti–O–Ti bridges, at places that were sought with the learned potential PET-MAD and ranked in r²SCAN+rVV10. Its back has the same ending, which is held too. Here its cell has 29 H, 78 O, 36 Ti, Si, 7 C and N in all, on 1.28 nm², which makes 0.78 of the added species per nm². The spacing of the opened rows is this cell's, and the slab leaves out the real clean face's reconstruction. One OH in six gives no hydrogen bond.", "definition": "A binding energy is the energy that takes one electron out of that atom's core shell, with the other electrons relaxed and the nuclei held, as in the main line of an X-ray photoelectron spectrum (XPS). It counts from the clean face's vacuum level, with the substrate's own lines held where they are on the clean face, as spectra are aligned in practice. A measured spectrum counts from the sample's Fermi level, and so lies several eV lower, so it's the distances between the lines here, the substrate's included, that compare with one. A shift is this line less the other, so that a positive one is a higher binding energy. Its initial-state part is the change in the depth of the shell's Kohn–Sham level without a hole, and its final-state part is the rest, which is negative where the hole is better screened. Satellites, multiplets and vibrations are left out.", "method": "Plane-wave PAW DFT in VASP 6.6.1, in r²SCAN, HSE06 and PBEsol, all on that one structure, with a cutoff of 450 eV, real-space projectors, Gaussian smearing of 0.05 eV, a shifted 2×2 mesh, and the Coulomb kernel cut off across the vacuum. The PAW files are H, O, Ti_sv, Si_GW, C and N_GW. Each energy is the difference of two self-consistent total energies, with and without the hole (ΔSCF). The hole is spherical and has no spin, and the rest of the core is frozen. The runs have no spin. The electron leaves the slab. Our own classical correction turns the thin slab, with a hole in every cell, into a thick solid with one hole. It treats the hole as a charge in a layered dielectric (after Komsa and Pasquarello, Phys. Rev. Lett. 110, 095505, 2013), whose permittivity is the slab's own answer to a field in r²SCAN. With a hole the bands' fillings are held, with few or no empty bands, so VASP's warnings of too few bands and of their order are expected. The energy is minimised until a step gains under 3 meV, or for at most 16 steps (twice, if those still gain over 30), in PBEsol from the ground state's orbitals, and then in each other functional from the last one's. That aims at the state which grows out of the ground state, though where the hole pulls an empty level down, electrons can drift into it. HSE06 took one point of that mesh, plus r²SCAN's change from there to the whole mesh. Charges are Bader's, from critic2, and count the hole's own. They're only a rough guide to a shift, since a hole makes its atom's basin swell, and the border between two atoms of one element moves easily. So a species' gain of Bader electrons overstates what the hole draws from the slab, most of all where its atom is bonded to the surface. A bond here is a distance within about 0.4 Å of the sum of two covalent radii. For H that is 0.3 Å, so a line's fragment may be named without an H that bridges to the surface.", "scale": "The calculation gives only differences, so each functional is made to match one measured line of each element, which no shift depends on: Si 2p3/2 at 107.1 eV in SiH4 gas (our estimate from the 107.3 eV that Ozaki et al., 2016 give for Si 2p, which we take for the doublet's centre); N 1s at 405.52 eV in NH3 gas (as given by Jana and Herbert, 2023); C 1s at 290.84 eV in CH4 gas (as given by Wang and Chong, 2025); O 1s at 539.9 eV in H2O gas (as given by Ozaki et al., 2016); Ti 2p3/2 at 453.8 eV from the Fermi level in titanium (as given by the X-Ray Data Booklet), with HSE06 made to match r²SCAN on TiCl4 gas instead. ", "known_errors": "Our lab check was on OH, water and small molecules on oxides, half of them on TiO₂. r²SCAN missed 14 measured shifts between two lines of one element in one sample by 0.30 eV on average, or 11% of their mean size (HSE06 by 0.31 eV and PBEsol by 0.29 eV), and by 1.1 at most, and had the right sign in 14 of the 14 of 0.2 eV or more. It missed 4 distances between lines of unlike elements by 0.34 eV on average, or 0.16% (HSE06 by 0.26 eV and PBEsol by 0.53 eV), and by 0.5 at most. That met our own marks. It had no case like this one, with such a species on this sort of substrate, so these values' errors may be larger. The scale of Ti is set in a metallic crystal, and carries over to other materials less well. On such scales r²SCAN's binding energies of gases were off from measurements by -0.1 to +0.1 eV for Sn, -1.2 to -0.3 eV for Ti, -1.1 to -0.3 eV for Cr, +0.3 to +0.4 eV for Fe and +0.2 to +0.9 eV for Co (at most 0.3%), and no other element was tested. A distance between such a line and another element's has that error too, and shifts between like compounds should be surer. On the molecules by which we chose the PAW files, r²SCAN's shifts differed on average from those of all-electron PySCF, whose whole core relaxes, by 0.18 eV for Si (7%; 6 molecules; 0.11 eV in the final-state part alone), 0.04 eV for N (1%; 8 molecules; 0.02 eV in the final-state part alone), 0.05 eV for C (1%; 10 molecules; 0.03 eV in the final-state part alone), 0.03 eV for O (2%; 8 molecules; 0.05 eV in the final-state part alone) and 0.09 eV for Ti (3%; 3 molecules; 0.10 eV in the final-state part alone). In tests on a few insulators and semiconductors, a line moved by 0.03 eV on average and 0.16 at most with the holes twice as far apart, at the same coverage (21 holes, in PBEsol); by 0.03 eV on average and 0.10 at most with a thicker slab (9 holes, in PBEsol); by 0.01 eV on average and 0.08 at most with a finer k-mesh (15 holes, in PBEsol); by 0.03 eV on average and 0.13 at most with a cutoff of 600 eV and exact projectors (9 holes, in r²SCAN). Between our thin slabs of one compound, the distance of the substrate's own lines from each other varies by up to about 0.4 eV (0.7 in SrTiO₃). No shift of a surface species from a free molecule was checked against measurements, and such a one also has the error of the face's vacuum level. The lines are for this coverage, and include the field of the species in the other cells. In three PBEsol tests outside metals, a quarter of the coverage moved a line by 0.14 to 0.37 eV, or 14 to 27% of the species' change to the vacuum level. A line also depends on its structure: bonds 0.02 Å shorter moved one molecule's Hf 4f by 0.22 eV.", "substrate": {"about": "Its own lines are of a hole on one atom near the clean slab's middle, which is only 5 Å under its outermost atoms, moved by their initial-state shifts to the mean of that element's atoms there.", "binding_energy_eV": {"Ti 2p3/2": {"r²SCAN": 463.5, "HSE06": 463.84, "PBEsol": 463.03}, "O 1s": {"r²SCAN": 535.65, "HSE06": 535.76, "PBEsol": 535.69}}, "standard_deviation_of_those_atoms'_levels_in_r²SCAN_eV": {"Ti": 0.06, "O": 0.12}, "electronic_permittivity_in_the_slab's_middle_in_r²SCAN": 5.6, "change_of_the_vacuum_level_from_the_clean_face's_in_r²SCAN_eV": -1.68}, "lines": [{"line": "Si 2p3/2", "atom": "Si1", "which_is": "Si in C7H18NSi (which has no bond to the surface), bonded to N and 3 C", "atoms_like_it_with_itself": 1, "bond_lengths_ang": {"N": [1.84], "C": [1.85, 1.85, 1.86]}, "height_over_the_clean_face's_outermost_heavy_atom_ang": 3.2, "binding_energy_eV": {"r²SCAN": 107.3, "HSE06": 107.37, "PBEsol": 107.24}, "shifts": [{"from": "free SiMe3(NC4H8)'s Si bonded to N and 3 C", "eV": {"r²SCAN": 1.59, "HSE06": 1.65, "PBEsol": 1.53}, "initial-state_part_in_r²SCAN_eV": 2.45, "final-state_part_in_r²SCAN_eV": -0.86}], "in_r²SCAN": {"bader_charge_without_and_with_the_hole_e": [2.83, 2.01], "species'_gain_of_bader_electrons_with_the_hole": 0.07, "correction_for_the_hole's_images_already_included_eV": 3.17}}, {"line": "N 1s", "atom": "N2", "which_is": "N in C7H18NSi (which has no bond to the surface), bonded to H, 2 C and Si", "atoms_like_it_with_itself": 1, "bond_lengths_ang": {"H": [1.06], "C": [1.51, 1.52], "Si": [1.84]}, "hydrogen_bonds": ["donated to O, 1.60 Å from the H"], "height_over_the_clean_face's_outermost_heavy_atom_ang": 2.2, "binding_energy_eV": {"r²SCAN": 406.32, "HSE06": 406.45, "PBEsol": 406.36}, "shifts": [{"from": "free SiMe3(NC4H8)'s N bonded to 2 C and Si", "eV": {"r²SCAN": 2.98, "HSE06": 3.09, "PBEsol": 2.86}, "initial-state_part_in_r²SCAN_eV": 4.01, "final-state_part_in_r²SCAN_eV": -1.03}], "in_r²SCAN": {"bader_charge_without_and_with_the_hole_e": [-1.41, -1.31], "species'_gain_of_bader_electrons_with_the_hole": 0.11, "correction_for_the_hole's_images_already_included_eV": 3.04}}, {"line": "C 1s", "atom": "C3", "which_is": "C in C7H18NSi (which has no bond to the surface), bonded to 2 H, N and C", "atoms_like_it_with_itself": 2, "bond_lengths_ang": {"H": [1.09, 1.09], "N": [1.51], "C": [1.52]}, "height_over_the_clean_face's_outermost_heavy_atom_ang": 2.3, "binding_energy_eV": {"r²SCAN": 291.98, "HSE06": 292.09, "PBEsol": 291.93}, "shifts": [{"from": "free SiMe3(NC4H8)'s C bonded to 2 H, N and C", "eV": {"r²SCAN": 0.97, "HSE06": 1.04, "PBEsol": 0.89}, "initial-state_part_in_r²SCAN_eV": 1.98, "final-state_part_in_r²SCAN_eV": -1.01}], "in_r²SCAN": {"bader_charge_without_and_with_the_hole_e": [0.27, -0.78], "species'_gain_of_bader_electrons_with_the_hole": 0.08, "range_of_the_like_atoms'_initial-state_shifts_from_this_one_eV": [0.0, 0.17], "correction_for_the_hole's_images_already_included_eV": 3.04}}, {"line": "C 1s", "atom": "C4", "which_is": "C in C7H18NSi (which has no bond to the surface), bonded to 3 H and Si", "atoms_like_it_with_itself": 2, "bond_lengths_ang": {"H": [1.09, 1.09, 1.09], "Si": [1.85]}, "height_over_the_clean_face's_outermost_heavy_atom_ang": 2.8, "binding_energy_eV": {"r²SCAN": 290.35, "HSE06": 290.41, "PBEsol": 290.35}, "shifts": [{"from": "free SiMe3(NC4H8)'s C bonded to 3 H and Si", "eV": {"r²SCAN": 0.78, "HSE06": 0.82, "PBEsol": 0.72}, "initial-state_part_in_r²SCAN_eV": 1.69, "final-state_part_in_r²SCAN_eV": -0.91}], "in_r²SCAN": {"bader_charge_without_and_with_the_hole_e": [-0.79, -1.44], "species'_gain_of_bader_electrons_with_the_hole": 0.06, "correction_for_the_hole's_images_already_included_eV": 3.13}}, {"line": "C 1s", "atom": "C5", "which_is": "C in C7H18NSi (which has no bond to the surface), bonded to 3 H and Si", "atoms_like_it_with_itself": 1, "bond_lengths_ang": {"H": [1.09, 1.09, 1.09], "Si": [1.86]}, "height_over_the_clean_face's_outermost_heavy_atom_ang": 5.0, "binding_energy_eV": {"r²SCAN": 291.03, "HSE06": 291.1, "PBEsol": 291.02}, "shifts": [{"from": "free SiMe3(NC4H8)'s C bonded to 3 H and Si", "eV": {"r²SCAN": 1.46, "HSE06": 1.51, "PBEsol": 1.39}, "initial-state_part_in_r²SCAN_eV": 2.21, "final-state_part_in_r²SCAN_eV": -0.75}], "in_r²SCAN": {"bader_charge_without_and_with_the_hole_e": [-0.67, -1.38], "species'_gain_of_bader_electrons_with_the_hole": 0.06, "correction_for_the_hole's_images_already_included_eV": 3.37}}, {"line": "C 1s", "atom": "C6", "which_is": "C in C7H18NSi (which has no bond to the surface), bonded to 2 H and 2 C", "atoms_like_it_with_itself": 2, "bond_lengths_ang": {"H": [1.09, 1.09], "C": [1.52, 1.53]}, "height_over_the_clean_face's_outermost_heavy_atom_ang": 1.9, "binding_energy_eV": {"r²SCAN": 290.94, "HSE06": 291.01, "PBEsol": 290.92}, "shifts": [{"from": "free SiMe3(NC4H8)'s C bonded to 2 H and 2 C", "eV": {"r²SCAN": 0.53, "HSE06": 0.59, "PBEsol": 0.45}, "initial-state_part_in_r²SCAN_eV": 1.54, "final-state_part_in_r²SCAN_eV": -1.01}], "in_r²SCAN": {"bader_charge_without_and_with_the_hole_e": [0.0, -1.1], "species'_gain_of_bader_electrons_with_the_hole": 0.07, "range_of_the_like_atoms'_initial-state_shifts_from_this_one_eV": [0.0, 0.26], "correction_for_the_hole's_images_already_included_eV": 3.01}}, {"line": "O 1s", "atom": "O7", "which_is": "surface O bonded to Ti", "atoms_like_it_with_itself": 1, "bond_lengths_ang": {"Ti": [1.72]}, "hydrogen_bonds": ["accepted from O, 1.53 Å from the H", "accepted from O, 2.18 Å from the H", "accepted from N, 1.60 Å from the H"], "height_over_the_clean_face's_outermost_heavy_atom_ang": -0.2, "binding_energy_eV": {"r²SCAN": 535.32, "HSE06": 535.3, "PBEsol": 535.44}, "shifts": [{"from": "the substrate's own line", "eV": {"r²SCAN": -0.33, "HSE06": -0.45, "PBEsol": -0.25}, "initial-state_part_in_r²SCAN_eV": -0.61, "final-state_part_in_r²SCAN_eV": 0.28}], "in_r²SCAN": {"bader_charge_without_and_with_the_hole_e": [-1.11, -0.69], "correction_for_the_hole's_images_already_included_eV": 2.6}}], "agreement_of_the_functionals": {"shifts_whose_sign_they_agree_on": 7, "shifts_whose_sign_they_disagree_on": 0, "their_mean_span": "0.15 eV, or 12% of the shifts' mean size"}, "clean_face's_top_atoms'_binding_energies_in_r²SCAN_eV": ["O bonded to H and Ti, 0.1 Å deep: 536.17", "O bonded to H and Ti, 0.1 Å deep: 536.97", "O bonded to 2 Ti, 0.9 Å deep: 535.73", "O bonded to 3 Ti, 1.9 Å deep: 535.79", "O bonded to 3 Ti, 3.5 Å deep: 535.63"], "structure": {"about": "In Å, with z along the outward normal. The atoms with lines are numbered, and the rest of the species and the slab's nearest atoms follow.", "cell_ang": [[11.325, 0.0, 0.0], [0.0, 11.325, 0.0], [0.0, 0.0, 27.0]], "atoms": ["Si1 0.00 0.00 0.00", "N2 -0.32 -1.49 -1.04", "C3 -1.72 -2.04 -0.93", "C4 -1.38 1.17 -0.39", "C5 -0.04 -0.59 1.77", "C6 -1.57 -3.51 -1.29", "O7 0.38 -0.58 -3.42", "H -0.16 -1.14 -2.03", "C 1.67 0.63 -0.49", "H 2.42 -0.16 -0.56", "H 1.62 1.15 -1.45", "H 2.02 1.35 0.26", "H -1.40 1.40 -1.46", "H -2.36 0.78 -0.10", "H -1.22 2.12 0.13", "H 0.12 0.27 2.43", "H -1.00 -1.04 2.04", "H 0.75 -1.31 1.99", "C -0.23 -3.88 -0.65", "C 0.65 -2.65 -0.87", "H -0.36 -4.06 0.42", "H 0.22 -4.77 -1.09", "H -1.51 -3.61 -2.37", "H -2.40 -4.10 -0.92", "H -2.37 -1.48 -1.60", "H -2.06 -1.92 0.10", "H 1.32 -2.45 -0.04", "H 1.23 -2.71 -1.79", "H 0.24 0.95 -3.36", "Ti 0.20 -1.65 -4.76", "H 2.55 -0.40 -3.29", "O -3.48 -0.54 -3.29", "O 0.18 -3.35 -4.02", "O 0.19 1.95 -3.30", "O 2.08 -1.62 -5.30", "O -3.62 -3.27 -4.09", "H -3.58 0.46 -3.26", "O -1.70 -1.48 -5.22", "H 4.01 1.05 -3.29", "O 3.52 -0.46 -3.41", "O -1.70 -4.89 -5.27", "O -3.95 1.99 -3.33", "Ti 0.19 -4.94 -4.88", "O 4.25 2.02 -3.32", "Ti -3.59 -1.57 -4.73", "O 0.18 -1.11 -6.75", "O 0.17 -6.58 -4.08", "Ti -3.59 -4.90 -4.91"]}, "run_times": ["the ground state of a slab in VASP, in PBEsol and then r²SCAN, with its answer to a field (152 atoms): 2,151 s on 16 vCPUs (AMD EPYC).", "the ground state of a slab in VASP, in PBEsol and then r²SCAN and then HSE06 (152 atoms): 3,939 s on 16 vCPUs (Intel Xeon).", "a core hole of a slab in VASP, in PBEsol and then r²SCAN, 7 runs (152 atoms): 784 to 1,499 s each on 16 vCPUs (AMD EPYC, Intel Xeon).", "a core hole of a slab in VASP, in PBEsol and then r²SCAN and then HSE06, 7 runs (152 atoms): 2,588 to 4,145 s each on 16 vCPUs (AMD EPYC, Intel Xeon)."]}